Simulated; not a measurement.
{"formula": "LiGaSiO4", "space_group": "R3", "property": "Bader charges", "method": {"name": "r²SCAN, with Bader's analysis of the density", "program": "our DFT code", "known_error": "In our tests on over 100 crystals, our DFT code's and VASP's mean charges of an element differed by 0.01 e in the median, and by about 0.3 e at most, in perchlorates, where our DFT code's match a calculation with all the electrons."}, "notes": ["A Bader charge is not an oxidation state: in a salt it's usually smaller, and in an alloy it also counts how the atoms share the space.", "Our own script averages the atoms' charges, and gives any maximum of the density on a bond between two like atoms of a non-metal or metalloid to those atoms.", "The remaining notes are on the crystal's structure and ground state.", "The gap in r²SCAN is typically 20 to 30% too narrow, by our tests."], "values": {"mean_charges_e": {"Li": 0.9, "Ga": 2.0, "Si": 3.32, "O": -1.56}, "mean_basin_volumes_Å3": {"Li": 3.0, "Ga": 8.6, "Si": 2.8, "O": 16.3}}, "structure": {"cell": {"a": 13.642, "c": 9.082}, "sites": [["Li", "9b", 0.0168, 0.2069, 0], ["Li", "9b", 0.143, 0.6881, 0.1639], ["Ga", "9b", 0.0194, 0.2152, 0.3319], ["Ga", "9b", 0.1376, 0.6805, 0.4985], ["Si", "9b", 0.0126, 0.2099, 0.6666], ["Si", "9b", 0.1373, 0.6833, 0.833], ["O", "9b", 0.0016, 0.3235, 0.6655], ["O", "9b", 0.0123, 0.6714, 0.8334], ["O", "9b", 0.0733, 0.2034, 0.5141], ["O", "9b", 0.0818, 0.207, 0.81], ["O", "9b", 0.1038, 0.2149, 0.1759], ["O", "9b", 0.2024, 0.7394, 0.678], ["O", "9b", 0.2109, 0.7576, 0.974], ["O", "9b", 0.2173, 0.7682, 0.342]], "relaxed_in": "r²SCAN", "starting_structure": "a measured one from the Crystallography Open Database"}, "ground_state": {"method": "r²SCAN", "program": "our DFT code", "energy_above_hull_meV_per_atom": 0, "magnetic_order": "none"}, "run_times": {"this_property": ["Our DFT code, r²SCAN single point with Bader charges (42 atoms, 100 k-points): 36 s on 16 vCPUs (AMD EPYC)."]}}